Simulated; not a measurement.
{"formula": "Dy", "space_group": "R-3m", "property": "electron–phonon coupling and superconductivity", "method": {"name": "An attempt at harmonic phonons and their coupling to the electrons by linear response in r²SCAN, without spin–orbit coupling, and then at the isotropic Eliashberg equations, with an assumed μ* of 0.13, the conventional value (arXiv:cond-mat/9604124), which we take at the phonons' root mean square energy", "program": "our DFT code", "known_error": "In our tests on 39 superconductors it gave 0.3 to 5.5 times the measured transition temperature, and typically 1.3 times, on 20 its λ was typically 1.5 times the value inferred from experiment, and a few metals that hardly superconduct, or don't, got transitions of up to 12 K, but no crystal in those tests has 4f moments."}, "notes": ["The 4f moments of Dy, which would break the pairs and could remove any transition, are left out.", "The remaining notes are on the crystal's structure and ground state.", "Dy is calculated as trivalent, with its 4f electrons held in the core, so their moment and levels are left out. Its PAW file is pslibrary's, regenerated with an added f projector that was set by agreement with VASP.", "r²SCAN can give a metal moments that are too large, or that the real one lacks, and can choose the wrong order."], "caution": "Some of these results are doubtful; see the notes after them.", "values": {"electron_phonon_coupling_lambda": null, "superconducting_temperature_without_4f_moments_K": null}, "structure": {"cell": {"a": 3.588, "c": 25.791}, "sites": [["Dy", "3a", 0, 0, 0], ["Dy", "6c", 0, 0, 0.2224]], "relaxed_in": "r²SCAN", "starting_structure": "a calculated one from the Materials Project"}, "ground_state": {"method": "r²SCAN", "program": "our DFT code", "energy_above_hull_meV_per_atom": 0, "magnetic_order_without_4f_moments": "antiferromagnetic"}, "notes_on_the_results": {"notes": ["No value is given. The ground state has moments, which a run in PBEsol didn't keep, and this calculation is of the crystal without them.", "The run's numbers follow all the same. They may be far off.", "Our DFT code relaxed the crystal again in r²SCAN, where its volume is 1.3% smaller. Linear response gave its harmonic phonons and their coupling to the electrons, on a mesh that stands for a supercell 12 Å wide. The electrons' smearing of 0.4 eV, with which the phonons were calculated, can hide a weak charge-density wave. For the sums over the Fermi surface, the phonons and their coupling were interpolated onto a much denser mesh.", "Coupling: λ = 0.71, with 1.26 states per eV per atom at r²SCAN's Fermi level. The phonons that couple have a logarithmic mean of 8.2 meV and a root mean square of 9.0 meV, so λ⟨ω²⟩ = 57 meV². That product goes inversely as the mass of the atoms that move, so it weighs light atoms most, and compares the strength of scattering only between crystals of like masses. The highest phonon is 13.9 meV.", "Phonons under 8.1 meV give half of λ. By wavevector, the 42% of the zone that couples most strongly gives half. The three lowest of the 9 branches give 49%.", "Transition: the isotropic Eliashberg equations give 2.5 K with an assumed repulsion of μ* = 0.13 at the phonons' root mean square energy, 3.3 K with 0.10 and 1.8 K with 0.16. McMillan's formula gives 2.6 K, and Allen and Dynes's 2.7 K.", "The anisotropic equations, which let the gap vary over the Fermi surface as it can in a clean crystal, and follow the density of states away from the Fermi level, give 2.6 K. At a quarter of that temperature, the middle 90% of the states at the Fermi level have gaps of 0.34 to 0.47 meV, a spread of 32% of their mean.", "The coupling makes the electrons 1 + λ = 1.71 times as heavy, and with that their heat capacity over the temperature is γ = 5.09 mJ/(mol K²) per formula unit. The bands alone give a plasma energy of E = 3.5 eV and a Fermi speed of v = 0.35 × 10⁶ m/s, in the mean over directions. Without defects, the London penetration depth is then ħc√(1 + λ)/E = 73 nm. Mitrović's fit gives a superconducting gap of Δ = 0.389 meV for the isotropic transition, and so a coherence length of ħv/(πΔ(1 + λ)) = 109 nm.", "With an eighth of the points on the mesh for the Fermi surface, λ comes out within 1%, and the transition within 0.1 K. The full mesh's density of states is within 3% of the converged one. The phonons' own mesh wasn't refined. At q = (0, 0, 1.5) and q = (0.5, 0, 0.5) in the reciprocal axes of the cell that is given, where a distortion would double the primitive cell, the phonons are merely interpolated, so an instability there could be missed."]}, "run_times": {"this_property": ["Our DFT code, r²SCAN single point (3 atoms, 100 k-points): 2 s on 4 vCPUs (AMD EPYC).", "Our DFT code, r²SCAN relaxation (3 atoms, 512 k-points, 5 steps): 6 s on 4 vCPUs (AMD EPYC).", "Our DFT code, r²SCAN relaxation (3 atoms, 2,700 k-points, 3 steps): 6 s on 16 vCPUs (AMD EPYC).", "Our DFT code, r²SCAN DFPT electron–phonon coupling with its ground state, Boltzmann resistivity and Eliashberg equations (3 atoms, 432 k-points, 16-point q-mesh, 8,192-point fine k- and q-mesh): 14 min on 16 vCPUs (Intel Xeon).", "Together these used 3.6 vCPU-hours."]}}